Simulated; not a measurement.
{"formula": "Ra2PdH6", "space_group": "Cmce", "property": "band gap", "method": {"name": "HSE06, without phonons or spin–orbit coupling, but for the values that name the coupling", "program": "dft", "known_error": "In our tests on nine compounds of Pd, Pt or Ir without moments, none an oxide, fluoride or chloride, HSE06 missed the measured gap by 0.3 eV on average, either way."}, "notes": ["HSE06's band edges were sought on its k-mesh, at points where the ground state's bands lie at or near their edges, and where its own levels pointed to a narrower gap. So a place that symmetry doesn't fix is usually taken from those bands, and is only rough.", "The change that spin–orbit coupling makes to the gap is from HSE06 made self-consistent with it.", "Coordinates of k are in the reciprocal axes of the conventional cell.", "The remaining notes are on the crystal's structure and ground state.", "Nearly all the compounds of Ra from which the hull is built are copies of like elements' compounds, so a missing competing phase is likelier than usual."], "values": {"band_gap_eV": 2.86, "gap_type": "indirect, but nearly direct", "valence_top_at": "near k = (1, 0.41, 0)", "conduction_bottom_at": "near k = (1, 0, 0.43)", "least_direct_gap_eV": 2.88, "least_direct_gap_at": "near k = (1, 0, 0.43)", "band_gap_with_spin_orbit_eV": 2.84, "least_direct_gap_with_spin_orbit_eV": 2.86}, "structure": {"cell": {"a": 15.059, "b": 6.15, "c": 6.154}, "sites": [["Ra", "8d", 0.3587, 0, 0], ["Pd", "4a", 0, 0, 0], ["H", "8d", 0.1099, 0, 0], ["H", "8e", 0.25, 0.2501, 0.25], ["H", "8f", 0, 0.1909, 0.1913]], "relaxed_in": "r²SCAN", "starting_structure": "a guess, made by putting other elements into another crystal's structure, with its cell estimated from like compounds, by learned potentials and a fit to DFT's volumes"}, "ground_state": {"method": "r²SCAN", "program": "dft", "energy_above_hull_meV_per_atom": 0, "band_gap_eV": 2.14, "band_gap_with_spin_orbit_eV": 2.12, "magnetic_order": "none"}, "run_times": {"this_property": ["HSE06 single point with band energies, 2 runs (18 atoms): 31 s (36 k-points, bands at 7 k-points) and 34 s (3×3×3 k-mesh, bands at 2 k-points) on 16 vCPUs (Intel Xeon).", "HSE06+SOC single point with band energies (18 atoms, 3×3×3 k-mesh, bands at 2 k-points): 30 min on 16 vCPUs (Intel Xeon).", "Together these used 8.2 vCPU-hours."]}}